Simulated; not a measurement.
{"formula": "ErNiSi3", "space_group": "Cmmm", "property": "surface energy and work function", "of": {"face": "(0 1 0)", "termination": "2 Si, with Ni at 1.13 Å beneath it as cut"}, "method": {"name": "r²SCAN on a slab", "program": "our DFT code", "known_error": "In our r²SCAN tests, work functions were 0.2 eV too low on average and up to 0.7 (37 faces of 16 crystals), and five elements' mean surface energies within 21% of measurement; compounds' are untested."}, "notes": ["The surface stress is rough: in our test on one face of a metal, it went from 0.8 to 1.9 N/m with the mesh and the thickness.", "The cut breaks 13.1 Si–Si (2.35 Å) bonds per nm², for the two new faces together.", "The slab is bare and stoichiometric. A learned potential (PET-OMat) chose its cut and starting positions, from which r²SCAN relaxed it. A reconstruction may have been missed, and no other thickness was tried.", "The remaining notes are on the crystal's structure and ground state.", "Er is calculated as trivalent, with its 4f electrons held in the core, so their moment and levels are left out. Its PAW file is pslibrary's, regenerated with an added f projector that was set by agreement with VASP."], "structure": {"cell": {"a": 3.899, "b": 20.847, "c": 3.918}, "sites": [["Er", "4i", 0, 0.1688, 0], ["Ni", "4j", 0, 0.3894, 0.5], ["Si", "4i", 0, 0.4436, 0], ["Si", "4j", 0, 0.0565, 0.5], ["Si", "4j", 0, 0.2822, 0.5]], "relaxed_in": "r²SCAN", "starting_structure": "a measured one from the Crystallography Open Database", "slab": {"atoms": 40, "thickness_A": 20.8, "surface_cell": {"a": 5.53, "b": 5.53, "gamma": 89.7}}}, "values": {"surface_energy_J_per_m2": 2.15, "work_function_eV": 5.36, "tensile_surface_stress_averaged_over_directions_N_per_m": 3.4, "outer_atoms_move_out_from_slab_middle_A": {"Si": 0.22}}, "ground_state": {"method": "r²SCAN", "program": "our DFT code", "energy_above_hull_meV_per_atom": 0, "magnetic_order_without_4f_moments": "none"}, "notes_on_the_results": {"notes": ["Relaxing doubles the face's cell."]}, "run_times": {"this_property": ["The learned potential PET-OMat, first guess at the structure, which DFT may not use (10 atoms): 10 s on 4 vCPUs (AMD EPYC).", "The learned potential PET-OMat, screening and relaxations of candidate slabs, 3 runs (at most 112 atoms): from 38 s (1 face) to 2.9 min (14 faces) on 16 vCPUs, summing to 4.3 min.", "Our DFT code, r²SCAN relaxation in a fixed cell, 3 runs (cell with vacuum, 5 steps): from 51 s (40 atoms, 49 k-points) to 91 s (40 atoms, 28 k-points) on 16 vCPUs (Intel Xeon), summing to 3.4 min.", "Our DFT code, r²SCAN single point, 6 runs: from 23 s (20 atoms, 700 k-points) to 1.7 min (30 atoms, 84 k-points, cell with vacuum) on 16 vCPUs, summing to 4.5 min.", "Together these used 3.3 vCPU-hours.", "These runs were for 3 cuts of its faces together."]}}